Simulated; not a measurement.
{"formula": "V2Cl3F", "space_group": "C2/m", "property": "altermagnetism and spin splitting", "method": {"name": "r²SCAN+U+rVV10 (U = 1 eV on V)", "program": "dft", "known_error": "Its classing of a given order agreed with a second analysis for all 137 antiferromagnets in our tests, so it is as sure as the calculated order and structure."}, "notes": ["These values belong to the calculated collinear order, which may well not be the real one, and another order would have others.", "In the calculated order, spins are opposed in all of the V1–V2 pairs at 3.35 Å and in all of the V2–V2 pairs at 3.45 Å. An element's sites are numbered as they come in the structure. The real crystal's pattern can be another.", "The remaining notes are on the crystal's structure and ground state.", "A non-collinear magnetic order, of which none was calculated, may be lower.", "In our tests on five chlorides and bromides, the gap in r²SCAN with a U was up to 1.5 eV too narrow. We have tested no fluoride, whose gap may be several eV too narrow.", "r²SCAN+U+rVV10 can choose the wrong magnetic order, or give one to a crystal that really has none."], "values": {"is_altermagnet": false, "largest_spin_moment_within_a_sphere_μB": 2.26}, "structure": {"cell": {"a": 15.63, "b": 3.519, "c": 11.586, "beta": 127.32}, "sites": [["V", "4i", 0.2303, 0, 0.1116], ["V", "4i", 0.2685, 0, 0.6419], ["Cl", "4i", 0.1097, 0, 0.1838], ["Cl", "4i", 0.3594, 0, 0.524], ["Cl", "4i", 0.3714, 0, 0.0776], ["F", "4i", 0.2043, 0, 0.7553]], "relaxed_in": "r²SCAN+U+rVV10 (U = 1 eV on V)", "starting_structure": "a calculated one from the Alexandria database"}, "ground_state": {"method": "r²SCAN+U+rVV10", "program": "dft", "energy_above_hull_meV_per_atom": 52, "magnetic_order": "antiferromagnetic"}, "notes_on_the_results": {"notes": ["It isn't an altermagnet, since an inversion takes one spin's atoms to the other's, which makes the two spins' bands the same at every k-point. None of the orders that were searched is one."]}}